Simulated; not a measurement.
{"formula": "K2TlNi3F12", "space_group": "R-3m", "property": "relaxed structure and formation energy", "method": {"name": "r²SCAN+U (U = 2.4 eV on Ni)", "program": "dft", "known_error": "On oxides and halides with a U in our tests, it missed measured formation enthalpies by 0.03 eV per atom and volumes by 1% on average. Its competing phases and elements may have used any of our builds. Put on one zero, their energies agreed within 0.13 meV per atom in nine of ten, but about one magnetic run in fifty ended in another state."}, "notes": ["A learned potential took the relaxation's first steps, and DFT finished it. No distortion of lower symmetry was looked for, except any that an order of spins or orbitals brings, so the crystal may be unstable against one.", "The values with spin–orbit coupling rest on a further run, with no atom moved and the spins started along c. All the others leave it out.", "The hull is built from a list of measured and predicted phases of these elements, in the same method. Most of those were relaxed by a learned potential and then loosely by DFT, which in a few left the potential's cell as it was.", "The energies of the metals with a U, and of O₂, F₂ and Cl₂, each have a shift that is fitted to measured formation enthalpies.", "In our tests on fluorides of Cr and Co, the method favoured the metal's higher valence by about 0.2 eV per metal atom, which bears on the energy above the hull.", "A label such as F1 counts that element's sites, in the structure's order.", "The formation energy is relative to bcc K, hcp Tl, Ni's fitted energy and F₂'s fitted energy.", "Our list of phases has no other structure of this formula, so none was compared.", "r²SCAN+U can choose the wrong magnetic order, or give one to a crystal that really has none."], "caution": "Some of these results are doubtful; see the notes after them.", "structure": {"cell": {"a": 7.232, "c": 17.813}, "sites": [["K", "6c", 0, 0, 0.383], ["Tl", "3a", 0, 0, 0], ["Ni", "9d", 0.5, 0, 0.5], ["F", "18h", 0.1301, 0.8699, 0.1712], ["F", "18h", 0.1566, 0.8434, 0.9455]], "relaxed_in": "r²SCAN+U (U = 2.4 eV on Ni)", "before_relaxation": {"source": "a calculated one from the Alexandria database", "space_group": "R-3m", "cell": {"a": 7.32, "c": 18.043}, "sites": [["K", "6c", 0, 0, 0.3816], ["Tl", "3a", 0, 0, 0], ["Ni", "9d", 0.5, 0, 0.5], ["F", "18h", 0.1307, 0.8693, 0.1726], ["F", "18h", 0.1564, 0.8436, 0.9453]]}}, "values": {"formation_energy_eV_per_atom": -2.327, "energy_above_hull_meV_per_atom": 52, "band_gap_eV": 0.0, "states_at_fermi_level_per_eV_per_atom": 0.03, "unenhanced_sommerfeld_coefficient_mJ_per_K2_per_mol_of_atoms": 0.06, "density_g_per_cm3": 4.24, "volume_Å3_per_atom": 14.94, "magnetic_order": "ferromagnetic", "kind_of_order_is_decided_in_this_method": false, "net_moment_μB_per_formula_unit": 5.0, "formation_energy_with_spin_orbit_eV_per_atom": -2.32, "band_gap_with_spin_orbit_eV": 0.0, "states_at_fermi_level_with_spin_orbit_per_eV_per_atom": 0.03, "dimensions_of_bonding": 3, "is_polar": false, "nearest_neighbours_Å": {"Ni–F": 1.9, "Tl–F": 2.19, "K–F": 2.89}, "neighbours": {"K": "9 F (3 at 2.89, 3 at 3.24 and 3 at 3.34 Å) [6 more F at 3.62 Å]", "Tl": "6 F at 2.19 Å [TlF₆ octahedron, angles 78 to 102°]", "Ni": "6 F (4 at 1.90 and 2 at 2.00 Å) [NiF₆ octahedron, angles 84 to 96°]", "F1": "2 Ni at 1.90 Å (144° apart) and 2 K at 3.24 and 3.34 Å", "F2": "1 Ni at 2.00 Å, 1 Tl at 2.19 Å (Ni–F–Tl 120°) and 1 K at 2.89 Å"}, "shortest_distances_of_other_pairs_Å": {"Ni–Ni": 3.62, "Tl–Ni": 3.63}, "lowest_mixture_of_other_formulas": [{"formula": "NiF2", "space_group": "P4_2/mnm", "share_of_atoms": 0.333, "formation_energy_eV_per_atom": -2.309, "structure_is_from": "the Materials Project"}, {"formula": "KTl2F7", "space_group": "C2/m", "share_of_atoms": 0.278, "formation_energy_eV_per_atom": -2.283, "structure_is_by_analogy": true}, {"formula": "K2NiF6", "space_group": "Fm-3m", "share_of_atoms": 0.25, "formation_energy_eV_per_atom": -2.417, "structure_is_from": "the Materials Project"}, {"formula": "KNiF3", "space_group": "Pm-3m", "share_of_atoms": 0.139, "formation_energy_eV_per_atom": -2.675, "structure_is_from": "the Materials Project"}], "energy_above_that_mixture_meV_per_atom": 52}, "notes_on_the_results": {"notes": ["The states at the Fermi level are averaged over about 0.1 eV. Its bands overlap so little that this average may be what gives it most of them, so they and the Sommerfeld coefficient are only rough.", "Another state ties with parallel spins, which are shown by convention.", "Through its 6 F, Tl shares corners with 6 Ni. Through its 6 F, Ni shares corners with 2 Tl and 4 Ni (Ni–F–Ni 144°). That count leaves out K.", "The magnetic order is undecided, since the lowest states are too close to rank with confidence.", "Occupations of the d shells' natural orbitals, out of 1 for each spin, with U = 2.4 eV on Ni: Ni, majority 1.00 × 3, 0.99, 0.85 and minority 1.00 × 3, 0.14, 0.12.", "The electrons with a U may settle in several states, and this is the lowest that a search found in this cell.", "Any gap is under 0.05 eV, as the valence and conduction bands touch or nearly do. They are at most 0.01 eV apart.", "With spin–orbit coupling any gap is at most 0.04 eV.", "The crystal comes out as a metal with its U, which suits insulators: a U favours moments, and an order of charges or orbitals that would open a gap can be missed."]}, "run_times": {"relaxation_and_ground_state": ["The learned potential PET-OMat, first guess at the structure, which DFT may not use (18 atoms): 9 s on 4 vCPUs (AMD EPYC).", "r²SCAN+U single point, 6 runs (18 atoms): from 10 s (4×4×4 k-mesh, light settings) to 26 s (50 k-points, spin-polarised) on 4 vCPUs (Intel Xeon), summing to 1.8 min.", "r²SCAN+U single point, 12 runs (spin-polarised): from 8 s (36 atoms, 32 k-points, light settings) to 40 s (36 atoms, 200 k-points) on 16 vCPUs (Intel Xeon), summing to 4.7 min.", "r²SCAN+U search for the lowest filling of the orbitals, 2 runs (18 atoms, 2×2×2 k-mesh, spin-polarised, light settings): 16 to 27 s each on 4 vCPUs (Intel Xeon).", "r²SCAN+U relaxation (18 atoms, 4×4×4 k-mesh, spin-polarised, 6 steps): 17 s on 16 vCPUs (Intel Xeon).", "r²SCAN+U single point with band energies, 6 runs (18 atoms, 400 k-points, spin-polarised): from 18 s (bands at 23 k-points) to 78 s (bands at 290 k-points) on 16 vCPUs (Intel Xeon), summing to 3.2 min.", "r²SCAN+U single point with density of states (18 atoms, 4×4×4 k-mesh, 8×8×8 k-mesh for the density of states, spin-polarised): 13 s on 16 vCPUs (Intel Xeon).", "r²SCAN+U+SOC single point with density of states (18 atoms, 4×4×4 k-mesh, 8×8×8 k-mesh for the density of states): 62 s on 16 vCPUs (Intel Xeon).", "r²SCAN+U+SOC single point with band energies (18 atoms, 4×4×4 k-mesh, bands at 15 k-points): 30 s on 16 vCPUs (Intel Xeon).", "Together these used 2.8 vCPU-hours."]}}